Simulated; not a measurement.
{"step": "cyclo[CH(SiCl2)CHCHCHCH]* → cyclo[CH(SiCl)CHCHCHCH]* + Cl*", "face": "ZrSi₂(021)", "about": "Part of a network of reactions for the thermal atomic layer deposition of ZrSi2 on itself. The slab was cut from the crystal at rev-vdW-DF2's lattice (a = 3.698, b = 14.789, c = 3.674 Å), and is 8.9 Å thick, with its lowest 56% of atoms held and Si outermost. In rev-vdW-DF2 it had the lowest surface energy, by only 2.8%, of 36 endings of 9 low-index faces that aren't polar, each in its smallest cell, at chemical potentials midway between those of the film's equilibria with its two neighbouring solids. In rev-vdW-DF2's tests of this slab with Cl, CO and an adatom, a finer k-mesh than the energies' moved an energy of adsorption by up to 0.02 eV (1.3%), a wider cell (where the site was the same) by 0.03 eV (2.3%), and more held layers by 0.10 eV (7.1%), where the percentages are of those energies' mean size. By rev-vdW-DF2's static energies this ending would take up more Si even at the film's Si-poor limit, so a lone fragment here binds to a face that would probably be partly covered.", "method": "Plane-wave PAW DFT in our DFT code. rev-vdW-DF2 made the structures and vibrations, from starts that learned potentials proposed, and r²SCAN+rVV10, optB88-vdW and RPBE are single points on those structures. optB88-vdW is close kin to rev-vdW-DF2, so their agreement shows little, and RPBE has no dispersion, so it binds large fragments too weakly. A star marks what is adsorbed. Each fragment is alone in its cell on a clean face, where a film that grows is crowded and rough. Energies are electronic, with no zero-point energy unless they say so. The slab is Zr18Si36, with its lowest 30 atoms held, in a cell of 0.92 nm² by 25 Å, with a dipole correction. Its k-mesh is 2×2 shifted for structures and 3×3 for energies, which are extrapolated from a Gaussian smearing of 0.2 eV. Each energy had a search for lower electronic states. rev-vdW-DF2's also tested for a magnet, and the other methods have spin only where it found one. Wavenumbers are with the slab held still, so by the reduced mass the stretch of a bond to one of its atoms is too low, by up to about half where that atom is much the lighter. Reactants and products are each at their lowest found, and apart, from runs that aren't among those timed here. Atoms count as bonded within 1.22 times the sum of their covalent radii plus 0.1 Å, and hollows of different stacking aren't told apart.", "search": "The learned potential PET-MAD began 18 scans and 40 guesses with the bonds half made, and refined the lowest, which it also tried at 24 other places. Another learned potential climbed from 32 copies of the lowest tops. DFT tried 3 of the lowest paths, and a lower one may exist. Moves between sites and conformers are taken to be faster than the step. One calculator jumped between all these structures, which is the likely cause of any warning on its trajectory's energy.", "known_errors": ["Against 15 barriers of small molecules on Ru, Rh, Ir and NiAl, derived from measurements (three are those of functionals that match molecular beams, one of them RPBE), the mean absolute error was 0.41 eV (46% of the mean size) in rev-vdW-DF2, 0.50 (55%) in r²SCAN+rVV10, 0.35 (39%) in optB88-vdW and 0.16 (18%) in RPBE. On average rev-vdW-DF2 put the 7 from the gas 0.56 eV (77%) too low, the 5 splittings on the surface 0.29 eV (31%) too low and the 3 recombinations 0.28 eV (22%) too high. In rev-vdW-DF2, 29 differences between them of over 0.2 eV (0.87 on average) were 58% off, and 86% had the right sign. So rev-vdW-DF2 missed our pass mark (0.2 eV and 25%, with differences under 50% off and 85% right in sign). RPBE met it. Trends between faces are barely tested. No measured case had a halogen, a precursor or a large ligand, or was on Mo or a silicide.", "A random 162 steps were searched again on PET-MAD alone, about three times as hard and from another seed. In rev-vdW-DF2 its top was over 0.1 eV lower (about 14% of a typical barrier) in 24, and that much higher in 11. Only 10 of the lower ones were converged saddles that lead to the products, and those were at most 0.5 eV lower.", "As a test of the program alone, VASP made r²SCAN+rVV10 single points on the same structures for 1099 steps of smaller fragments without spin. Its barriers differed from our DFT code's by a mean 0.004 eV (0.6% of their mean size), and by at most 0.03."], "outcome": "The top is a saddle that was converged on DFT's forces, with a negative curvature along its mode. DFT relaxations from its two sides gave the structures before and after it. Those could stop at 0.05 eV/Å, so either may be a shelf and no true minimum.", "top_above_the_reactants_eV": {"r²SCAN+rVV10": 0.99, "optB88-vdW": 0.63, "RPBE": 0.51}, "reaction_energy_eV": {"rev-vdW-DF2": -0.63, "r²SCAN+rVV10": -0.67, "optB88-vdW": -0.55, "RPBE": -0.64, "range": "0.12 eV, 19% of their mean size (0.12 eV without RPBE)", "signs": "agree"}, "rates": {"about": "By transition-state theory, at kT/h over the highest in free energy of the top and the two sides, with no tunnelling, diffusion or count of equivalent paths. Where two fragments meet, a constant is per site, and is to be multiplied by both coverages. The adsorbate's atoms vibrate harmonically on a rigid slab, with imaginary modes and those under 50 cm⁻¹ raised to that, which understates the entropy of what is loosely bound.", "°C": [200, 300, 400], "forward": {"rev-vdW-DF2_zero_point_change_to_the_top_eV": 0.0, "rev-vdW-DF2_prefactor_over_the_top_at_300_°C_per_s": "7.2e+13", "log10_rate_constant_per_s": {"rev-vdW-DF2": [6.8, 8.1, 9.0], "r²SCAN+rVV10": [3.3, 5.2, 6.5], "optB88-vdW": [7.1, 8.3, 9.2], "RPBE": [8.4, 9.4, 10.1], "range": [5.1, 4.2, 3.6], "range_without_RPBE": [3.8, 3.1, 2.7]}}, "backward": {"rev-vdW-DF2_zero_point_change_to_the_top_eV": -0.02, "rev-vdW-DF2_prefactor_over_the_top_at_300_°C_per_s": "2.1e+14", "log10_rate_constant_per_s": {"rev-vdW-DF2": [0.8, 3.2, 4.9], "r²SCAN+rVV10": [-3.2, -0.1, 2.1], "optB88-vdW": [1.8, 4.1, 5.7], "RPBE": [2.3, 4.5, 6.0], "range": [5.5, 4.6, 3.9], "range_without_RPBE": [5.0, 4.2, 3.6]}}}, "in_rev-vdW-DF2": {"apart": {"cyclo[CH(SiCl2)CHCHCHCH]*": "Si to 1 Si; Cl to 1 Zr; C to 1 Si and 1 Zr; C to 1 Si", "Cl*": "Cl to 1 Si and 1 Zr", "cyclo[CH(SiCl)CHCHCHCH]*": "Si to 2 Si and 1 Zr; C to 1 Si (×2)"}, "along_the_path": {"before": {"eV_against_the_top_on_the_structures_mesh": -0.13, "parting_Si2–Cl3_Å": 2.25, "bonded": "Si to 1 Si and 1 Zr; Cl to 1 Zr; C to 1 Si"}, "top": {"eV_against_the_top_on_the_structures_mesh": 0.0, "parting_Si2–Cl3_Å": 2.64, "bonded": "Si to 1 Zr; Cl to 1 Si and 1 Zr"}, "after": {"eV_against_the_top_on_the_structures_mesh": -0.64, "parting_Si2–Cl3_Å": 4.76, "bonded": "Si to 1 Si and 1 Zr; Cl to 1 Si and 1 Zr"}}, "at_the_top": {"bonds_to_the_slab_Å": {"Si2–Zr(s)": [2.72], "Cl3–Si(s)": [2.45], "Cl3–Zr(s)": [2.72]}, "own_bonds_Å": {"Cl1–Si2": 2.14, "Si2–Cl3": 2.64, "Si2–C4": 1.99, "C4–C6": 1.48, "C6–C8": 1.39, "C8–C10": 1.43, "C4–C12": 1.48, "C10–C12": 1.37}, "bader_charge_e": -0.67, "bader_charges_e": {"Cl1": -0.74, "Si2": 1.23, "Cl3": -0.65, "C4": -0.53, "C6": -0.14, "C8": -0.04, "C10": -0.03, "C12": -0.06}, "work_function_eV": {"clean": 4.95, "with_it": 4.34}, "d_band_centre_of_the_bonded_atoms_when_clean_eV": 1.3, "largest_move_of_a_slab_atom_Å": 0.34, "wavenumbers_cm-1": "97i 35 47 54 83 88 111 124 134 144 181 219 249 381 429 547 654 735 765 806 810 865 881 912 955 978 1043 1067 1095 1204 1276 1371 1386 1488 3009 3101 3114 3120 3137", "structure_Å": "Cl1 0.00 0.00 2.74; Si2 -1.67 0.41 1.47; Cl3 -2.43 -2.11 1.25; C4 -2.96 0.66 2.97; H5 -2.69 -0.14 3.67; C6 -4.37 0.72 2.53; H7 -5.00 -0.16 2.40; C8 -4.81 2.03 2.65; H9 -5.81 2.39 2.39; C10 -3.74 2.85 3.12; H11 -3.79 3.93 3.26; C12 -2.65 2.05 3.37; H13 -1.68 2.38 3.74; Zr(s) -1.72 1.40 -1.06; Zr(s) -3.76 -1.63 -1.07; Si(s) -1.42 -3.20 -0.70"}}, "run_times": ["a search for a fragment's poses with the learned potential PET-MAD (67 atoms): 654 s on 16 vCPUs (Intel Xeon).", "a search for a step's saddles with the learned potential PET-MAD (67 atoms): 1,242 s on 16 vCPUs (AMD EPYC).", "rev-vdW-DF2 search for a saddle and its ends in our DFT code, with the learned potential PET-MAD choosing the steps, 2 runs (67 atoms): 90 to 762 s each on 16 vCPUs (AMD EPYC).", "rev-vdW-DF2 relaxation of a slab in our DFT code (54 atoms): 18 s on 16 vCPUs (AMD EPYC).", "rev-vdW-DF2 single point on a slab in our DFT code, with a search for lower electronic states, 3 runs (54 to 67 atoms): 11 to 162 s each on 16 vCPUs (AMD EPYC).", "r²SCAN+rVV10 single point on a slab in our DFT code, with a search for lower electronic states, 2 runs (54 to 67 atoms): 74 to 105 s each on 16 vCPUs (AMD EPYC, Intel Xeon).", "optB88-vdW single point on a slab in our DFT code, with a search for lower electronic states, 2 runs (54 to 67 atoms): 28 to 50 s each on 16 vCPUs (AMD EPYC, Intel Xeon).", "RPBE single point on a slab in our DFT code, with a search for lower electronic states, 2 runs (54 to 67 atoms): 16 to 21 s each on 16 vCPUs (AMD EPYC).", "searches for saddles and their ends with a learned potential, and not DFT (67 atoms): 23 s on one shared H100.", "rev-vdW-DF2 force constants of an adsorbate by finite differences in our DFT code, 3 runs (67 atoms): 200 to 354 s each on 16 vCPUs (AMD EPYC, Intel Xeon)."]}